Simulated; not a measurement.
{"formula": "Fe5Ga", "space_group": "Cmmm", "property": "shifts of the vibrations at Γ with pressure", "method": {"name": "harmonic modes at Γ, from force constants by displacements in r²SCAN, in cells with 2% less and more volume, with the shape and atoms relaxed, in the same magnetic order", "program": "The DFT code, with our own scripts for the modes and their slopes", "known_error": "In our only test on a metal, Sb, the slope was nearly twice the measured one, while in 14 insulators without moments, half of 62 measured slopes, all under 10 cm⁻¹ per GPa, were met within 0.4."}, "notes": ["A Grüneisen parameter is −d ln ν/d ln V, and a slope is that times the frequency over the bulk modulus, both at zero pressure and 0 K.", "In our tests, two codes' Grüneisen parameters differed by up to 0.15 for lines above 170 cm⁻¹, and mostly by up to 0.4 for those from 90 to 150, and none under 90 was compared. For a line near 90 cm⁻¹ that pressure softens fast, they were −5.9 and −4.4.", "In our tests on 20 non-magnetic metals in r²SCAN, 1.5 times the k-points along each axis changed the highest line's Grüneisen parameter by 3% or less in 18, and by 10 and 14% in the other two.", "The k-points can move a metal's low modes far: in our tests a denser mesh raised one by half in one metal, and made a large imaginary one real in another.", "The remaining notes are on the crystal's structure and ground state.", "r²SCAN puts the magnetic metals Cr, Fe and Co too low in energy beside many of their compounds, so one that has been made can seem unstable, most of all where that element is among its competing phases.", "r²SCAN can give a metal moments that are too large, or that the real one lacks, and can choose the wrong order."], "caution": "Some of these results are doubtful; see the notes after them.", "structure": {"cell": {"a": 3.978, "b": 11.902, "c": 3.063}, "sites": [["Fe", "2a", 0, 0, 0], ["Fe", "4i", 0, 0.329, 0], ["Fe", "4j", 0, 0.1637, 0.5], ["Ga", "2c", 0.5, 0, 0.5]], "relaxed_in": "r²SCAN", "starting_structure": "a calculated one from the Alexandria database"}, "values": {"highest_mode_slope_cm-1_per_GPa": 2.9, "highest_mode_gruneisen_parameter": 1.52, "least_gruneisen_parameter_of_modes_from_50_cm-1": null, "modes": [{"frequency_cm-1": 107, "symmetry": "B3u", "allowed_in": "infrared", "gruneisen_parameter": 0.9, "slope_cm-1_per_GPa": 0.6, "kinetic_energy_and_motion": "Fe 59%, Ga 41%"}, {"frequency_cm-1": 130, "symmetry": "B1g", "allowed_in": "Raman", "gruneisen_parameter": null, "slope_cm-1_per_GPa": null, "kinetic_energy_and_motion": "Fe 100%"}, {"frequency_cm-1": 149, "symmetry": "B2u", "allowed_in": "infrared", "gruneisen_parameter": 1.5, "slope_cm-1_per_GPa": 1.4, "kinetic_energy_and_motion": "Fe 55%, Ga 45%"}, {"frequency_cm-1": 185, "symmetry": "B3g", "allowed_in": "Raman", "gruneisen_parameter": 1.05, "slope_cm-1_per_GPa": 1.2, "kinetic_energy_and_motion": "Fe 100%"}, {"frequency_cm-1": 186, "symmetry": "B1u", "allowed_in": "infrared", "gruneisen_parameter": 1.39, "slope_cm-1_per_GPa": 1.6, "kinetic_energy_and_motion": "Ga 62%, Fe 38%"}, {"frequency_cm-1": 209, "symmetry": "Ag", "allowed_in": "Raman", "gruneisen_parameter": 1.23, "slope_cm-1_per_GPa": 1.6, "kinetic_energy_and_motion": "Fe 100%"}, {"frequency_cm-1": 248, "symmetry": "B2u", "allowed_in": "infrared", "gruneisen_parameter": 2.06, "slope_cm-1_per_GPa": 3.2, "kinetic_energy_and_motion": "Fe 69%, Ga 31%"}, {"frequency_cm-1": 250, "symmetry": "B1u", "allowed_in": "infrared", "gruneisen_parameter": 1.32, "slope_cm-1_per_GPa": 2.1, "kinetic_energy_and_motion": "Fe 91%"}, {"frequency_cm-1": 253, "symmetry": "B3g", "allowed_in": "Raman", "gruneisen_parameter": 1.57, "slope_cm-1_per_GPa": 2.5, "kinetic_energy_and_motion": "Fe 100%"}, {"frequency_cm-1": 270, "symmetry": "B3u", "allowed_in": "infrared", "gruneisen_parameter": 2.09, "slope_cm-1_per_GPa": 3.6, "kinetic_energy_and_motion": "Fe 98%"}, {"frequency_cm-1": 273, "symmetry": "Ag", "allowed_in": "Raman", "gruneisen_parameter": 1.32, "slope_cm-1_per_GPa": 2.3, "kinetic_energy_and_motion": "Fe 100%"}, {"frequency_cm-1": 280, "symmetry": "B1g", "allowed_in": "Raman", "gruneisen_parameter": 2.2, "slope_cm-1_per_GPa": 3.9, "kinetic_energy_and_motion": "Fe 100%"}, {"frequency_cm-1": 284, "symmetry": "B2u", "allowed_in": "infrared", "gruneisen_parameter": 1.62, "slope_cm-1_per_GPa": 2.9, "kinetic_energy_and_motion": "Fe 96%"}, {"frequency_cm-1": 300, "symmetry": "B3u", "allowed_in": "infrared", "gruneisen_parameter": 1.84, "slope_cm-1_per_GPa": 3.5, "kinetic_energy_and_motion": "Fe 63%, Ga 37%"}, {"frequency_cm-1": 302, "symmetry": "B1u", "allowed_in": "infrared", "gruneisen_parameter": 1.52, "slope_cm-1_per_GPa": 2.9, "kinetic_energy_and_motion": "Fe 91%"}], "bulk_modulus_GPa": 158, "percent_change_of_axes_for_1_percent_of_volume": {"a": 0.25, "b": 0.24, "c": 0.51}}, "ground_state": {"method": "r²SCAN", "program": "dft", "energy_above_hull_meV_per_atom": 23, "magnetic_order": "ferromagnetic"}, "notes_on_the_results": {"notes": ["The line at 130 cm⁻¹ moves too unevenly on the two sides to have a single slope. Squeezing and stretching give Grüneisen parameters of −1.19 and 0.01. Any other figure for such a line is the mean of the two sides', and counts as no value.", "If it's really a metal, free electrons largely hide the infrared lines.", "A separate calculation of its harmonic spectrum, by frozen waves, found no imaginary mode at its own wavevectors.", "The remaining notes are on the crystal's structure and ground state.", "The crystal lies 23 meV per atom above another structure of this formula, one built by analogy with a form of Fe₄GaAl, in space group C2/m."]}, "run_times": {"this_property": ["r²SCAN relaxation in a fixed cell, 8 runs (6 atoms, 1,188 k-points, spin-polarised): from 13 s to 22 s (both of those: 3 steps) on 16 vCPUs (AMD EPYC), summing to 2.3 min.", "r²SCAN finite-difference Γ-point phonons with their ground state, 3 runs (6 atoms, 1,188 k-points, spin-polarised): 4.4 to 5.4 min each on 16 vCPUs (AMD EPYC), summing to 15 min.", "Together these used 4.6 vCPU-hours."]}}